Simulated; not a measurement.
{"series": "A free film of hexagonal (P-3m1) La2O3 with (0001) faces, 4 layers of cations thick, in a 2×2 cell, at its crystal's own lattice, with both faces ended alike", "what_changes": "the ending", "about": "These values are gathered from the members' own records, and the series may have further members that aren't given here. A pair of members is compared in the methods that have both. The methods disagree on it if two put it in opposite orders, each by more than any stated margin, and it's otherwise too close to tell if one is within that margin. Signs are counted likewise. A percentage is null where the mean size is within the margin. Agreement between methods doesn't show that they're right.", "quantities": [{"quantity": "the film's energy over the compound's usual crystal, against free H2O at 0 K, in meV per cation", "methods_and_checks": ["Single points, in VASP unless another code is named, on r²SCAN+rVV10 structures that the learned potential PET-MAD searched, at 0 K with static nuclei. One-shot HSE06 is HSE06's energy and levels on r²SCAN+rVV10's orbitals, without self-consistency. r²SCAN+rVV10's adsorption energies of water, with no vibrations, against 10 heats measured on oxides' powders: 39% off on average (our mark is 25%), and 10 are too large in size; the changes between them are 59% off (mark 50%), and 26 of 33 go the right way. This missed our marks. r²SCAN+rVV10's adsorption energies of water and ammonia, with no vibrations, against 6 from thermal desorption off single faces of TiO2 and MgO: 24% off on average (our mark is 25%), and 5 are too large in size; the changes between them are 40% off (mark 50%), and 6 of 6 go the right way. This met our marks. r²SCAN+rVV10's surface energies with water, against 7 measured on powders: 62% off on average (our mark is 25%), and 0 are too large in size; the changes between them are 92% off (mark 50%), and 13 of 17 go the right way. This missed our marks. A search with twice the effort, from another seed, found a lower form, by over 0.02 J/m², in 3 of 34 films with an ending or moved ions that keep their phase. The largest gain was 0.09 J/m², or 8% of their mean surface energy. The records give the forms so found, but a film with no such start may have missed as much."], "members": [{"member": "1 × (H2O taken up) on each face", "note": "A film that we count as having left this phase is 0.02 J/m² lower in r²SCAN+rVV10.", "r²SCAN+rVV10": 283.0, "r²SCAN": 220.1, "PBEsol": 223.2, "LDA": 253.8, "one-shot HSE06": 197.4, "HSE06": 198.0}, {"member": "3 × (H2O taken up) on each face", "note": "It has left its phase, as it was cut. DFT relaxed no start in that phase.", "r²SCAN+rVV10": -182.8, "r²SCAN": -209.0, "PBEsol": -172.2, "LDA": -245.6, "one-shot HSE06": -181.1}, {"member": "5 × (H2O taken up) on each face", "note": "It has left its phase, as it was cut. DFT relaxed no start in that phase.", "r²SCAN+rVV10": -443.3, "r²SCAN": -438.1, "PBEsol": -414.0, "LDA": -584.4, "one-shot HSE06": -382.5}, {"member": "7 × (H2O taken up) on each face", "note": "It has left its phase, as it was cut. DFT relaxed no start in that phase.", "r²SCAN+rVV10": -653.7, "r²SCAN": -641.5, "PBEsol": -580.2, "LDA": -810.3, "one-shot HSE06": -563.1}], "agreement": {"margin": 3.0, "all methods": {"on_each_member's_sign": {"agree": 4, "disagree": 0}, "on_each_pair's_order": {"agree": 6, "disagree": 0}}, "r²SCAN against r²SCAN+rVV10": {"on_each_member's_sign": {"agree": 4, "disagree": 0}, "on_each_pair's_order": {"agree": 6, "disagree": 0}, "mean_difference": -17.9, "mean_absolute_difference_as_percent_of_the_mean_size": 6.8, "mean_absolute_difference_in_changes_between_members_as_percent_of_their_mean_size": 8.4}, "PBEsol against r²SCAN+rVV10": {"on_each_member's_sign": {"agree": 4, "disagree": 0}, "on_each_pair's_order": {"agree": 6, "disagree": 0}, "mean_difference": 13.4, "mean_absolute_difference_as_percent_of_the_mean_size": 11.1, "mean_absolute_difference_in_changes_between_members_as_percent_of_their_mean_size": 13.6}, "LDA against r²SCAN+rVV10": {"on_each_member's_sign": {"agree": 4, "disagree": 0}, "on_each_pair's_order": {"agree": 6, "disagree": 0}, "mean_difference": -97.4, "mean_absolute_difference_as_percent_of_the_mean_size": 24.9, "mean_absolute_difference_in_changes_between_members_as_percent_of_their_mean_size": 15.0}, "one-shot HSE06 against r²SCAN+rVV10": {"on_each_member's_sign": {"agree": 4, "disagree": 0}, "on_each_pair's_order": {"agree": 6, "disagree": 0}, "mean_difference": 16.9, "mean_absolute_difference_as_percent_of_the_mean_size": 15.3, "mean_absolute_difference_in_changes_between_members_as_percent_of_their_mean_size": 19.1}}}, {"quantity": "the film's gap, in eV", "methods_and_checks": [{"for": ["1 × (H2O taken up) on each face", "3 × (H2O taken up) on each face", "5 × (H2O taken up) on each face", "7 × (H2O taken up) on each face", "3 × (HF taken up) on each face", "5 × (HF taken up) on each face", "3 × (HCl taken up) on each face", "1 × (NH3 taken up) on each face", "3 × (NH3 taken up) on each face", "3 × (O replaced by NH) on each face"], "about": "Single points, in VASP unless another code is named, on r²SCAN+rVV10 structures that the learned potential PET-MAD searched, at 0 K with static nuclei. One-shot HSE06 is HSE06's energy and levels on r²SCAN+rVV10's orbitals, without self-consistency. The crystals' ionisation energies in HSE06, one-shot or self-consistent, against 9 from photoemission on oxides and GaN: 7% off on average (our mark is 10%), and 3 are too large in size; the changes between them are 71% off (mark 50%), and 24 of 27 go the right way. This missed our marks. A search with twice the effort, from another seed, found a lower form, by over 0.02 J/m², in 3 of 34 films with an ending or moved ions that keep their phase. The largest gain was 0.09 J/m², or 8% of their mean surface energy. The records give the forms so found, but a film with no such start may have missed as much. With hydrogen on the faces, the levels depend on which of several nearly tied arrangements is lowest. In 33 of our first 94 watered films with several forms, those within 0.1 eV of each other differed by over 0.5 eV in the vacuum's step, and by up to 1.9 eV, or 30% of an ionisation energy. One-shot gaps are wider than self-consistent ones by 10% in TiO2, 32% in CeO2, and within 5% of them in our other compounds that had both."}, {"for": ["1 × (O replaced by 2 F) on each face", "3 × (O replaced by 2 F) on each face", "1 × (O replaced by 2 Cl) on each face", "1 × (3 O replaced by 2 N) on each face", "2 × (O added as a peroxide) on each face"], "about": "Single points, in VASP unless another code is named, on r²SCAN+rVV10 structures that the learned potential PET-MAD searched, at 0 K with static nuclei. One-shot HSE06 is HSE06's energy and levels on r²SCAN+rVV10's orbitals, without self-consistency. The crystals' ionisation energies in HSE06, one-shot or self-consistent, against 9 from photoemission on oxides and GaN: 7% off on average (our mark is 10%), and 3 are too large in size; the changes between them are 71% off (mark 50%), and 24 of 27 go the right way. This missed our marks. A search with twice the effort, from another seed, found a lower form, by over 0.02 J/m², in 3 of 34 films with an ending or moved ions that keep their phase. The largest gain was 0.09 J/m², or 8% of their mean surface energy. The records give the forms so found, but a film with no such start may have missed as much. One-shot gaps are wider than self-consistent ones by 10% in TiO2, 32% in CeO2, and within 5% of them in our other compounds that had both."}], "members": [{"member": "1 × (H2O taken up) on each face", "note": "A film that we count as having left this phase is 0.02 J/m² lower in r²SCAN+rVV10.", "r²SCAN+rVV10": 3.86, "one-shot HSE06": 4.72, "HSE06": 4.59}, {"member": "3 × (H2O taken up) on each face", "note": "It has left its phase, as it was cut. DFT relaxed no start in that phase.", "r²SCAN+rVV10": 3.66, "one-shot HSE06": 4.35}, {"member": "5 × (H2O taken up) on each face", "note": "It has left its phase, as it was cut. DFT relaxed no start in that phase.", "r²SCAN+rVV10": 4.27, "one-shot HSE06": 5.09}, {"member": "7 × (H2O taken up) on each face", "note": "It has left its phase, as it was cut. DFT relaxed no start in that phase.", "r²SCAN+rVV10": 4.15, "one-shot HSE06": 4.84}, {"member": "3 × (HF taken up) on each face", "note": "It has left its phase, as it was cut. DFT relaxed no start in that phase.", "r²SCAN+rVV10": 2.93, "one-shot HSE06": 3.63}, {"member": "5 × (HF taken up) on each face", "note": "It has left its phase, as it was cut. DFT relaxed no start in that phase.", "r²SCAN+rVV10": 4.21, "one-shot HSE06": 5.36}, {"member": "3 × (HCl taken up) on each face", "note": "It has left its phase, as it was cut. DFT relaxed no start in that phase.", "r²SCAN+rVV10": 3.81, "one-shot HSE06": 4.97}, {"member": "1 × (NH3 taken up) on each face", "r²SCAN+rVV10": 3.95, "one-shot HSE06": 4.64, "HSE06": 4.51}, {"member": "3 × (NH3 taken up) on each face", "note": "The first empty level of the film lies so near the vacuum's that it may be a state of the vacuum.", "r²SCAN+rVV10": 3.48, "one-shot HSE06": 4.08}, {"member": "1 × (O replaced by 2 F) on each face", "note": "A film that we count as having left this phase is 0.05 J/m² lower in r²SCAN+rVV10.", "r²SCAN+rVV10": 4.09, "one-shot HSE06": 5.14, "HSE06": 4.94}, {"member": "3 × (O replaced by 2 F) on each face", "note": "It has left its phase, as it was cut. DFT relaxed no start in that phase.", "r²SCAN+rVV10": 4.63, "one-shot HSE06": 5.95}, {"member": "1 × (O replaced by 2 Cl) on each face", "note": "It has left its phase, as it was cut.", "r²SCAN+rVV10": 3.8, "one-shot HSE06": 4.94, "HSE06": 4.82}, {"member": "3 × (O replaced by NH) on each face", "r²SCAN+rVV10": 3.35, "one-shot HSE06": 4.41, "HSE06": 4.26}, {"member": "1 × (3 O replaced by 2 N) on each face", "r²SCAN+rVV10": 1.96, "one-shot HSE06": 2.73, "HSE06": 2.63}, {"member": "2 × (O added as a peroxide) on each face", "r²SCAN+rVV10": 4.12, "one-shot HSE06": 5.28, "HSE06": 5.1}], "agreement": {"margin": 0.05, "all methods": {"on_each_member's_sign": {"agree": 15, "disagree": 0}, "on_each_pair's_order": {"agree": 89, "disagree": 11, "too_close_to_tell": 5}}, "one-shot HSE06 against r²SCAN+rVV10": {"on_each_member's_sign": {"agree": 15, "disagree": 0}, "on_each_pair's_order": {"agree": 89, "disagree": 11, "too_close_to_tell": 5}, "mean_difference": 0.924, "mean_absolute_difference_as_percent_of_the_mean_size": 24.6, "mean_absolute_difference_in_changes_between_members_as_percent_of_their_mean_size": 39.6}, "HSE06 against r²SCAN+rVV10": {"on_each_member's_sign": {"agree": 7, "disagree": 0}, "on_each_pair's_order": {"agree": 17, "disagree": 3, "too_close_to_tell": 1}, "mean_difference": 0.817, "mean_absolute_difference_as_percent_of_the_mean_size": 22.8, "mean_absolute_difference_in_changes_between_members_as_percent_of_their_mean_size": 26.9}}}, {"quantity": "the crystal's ionisation energy through the film's faces, as their mean, in eV", "methods_and_checks": [{"for": ["1 × (H2O taken up) on each face", "3 × (H2O taken up) on each face", "5 × (H2O taken up) on each face", "7 × (H2O taken up) on each face", "3 × (HF taken up) on each face", "5 × (HF taken up) on each face", "3 × (HCl taken up) on each face", "1 × (NH3 taken up) on each face", "3 × (NH3 taken up) on each face", "3 × (O replaced by NH) on each face"], "about": "Single points, in VASP unless another code is named, on r²SCAN+rVV10 structures that the learned potential PET-MAD searched, at 0 K with static nuclei. One-shot HSE06 is HSE06's energy and levels on r²SCAN+rVV10's orbitals, without self-consistency. The crystals' ionisation energies in HSE06, one-shot or self-consistent, against 9 from photoemission on oxides and GaN: 7% off on average (our mark is 10%), and 3 are too large in size; the changes between them are 71% off (mark 50%), and 24 of 27 go the right way. This missed our marks. A search with twice the effort, from another seed, found a lower form, by over 0.02 J/m², in 3 of 34 films with an ending or moved ions that keep their phase. The largest gain was 0.09 J/m², or 8% of their mean surface energy. The records give the forms so found, but a film with no such start may have missed as much. With hydrogen on the faces, the levels depend on which of several nearly tied arrangements is lowest. In 33 of our first 94 watered films with several forms, those within 0.1 eV of each other differed by over 0.5 eV in the vacuum's step, and by up to 1.9 eV, or 30% of an ionisation energy. One-shot gaps are wider than self-consistent ones by 10% in TiO2, 32% in CeO2, and within 5% of them in our other compounds that had both."}, {"for": ["1 × (O replaced by 2 F) on each face", "3 × (O replaced by 2 F) on each face", "1 × (O replaced by 2 Cl) on each face", "1 × (3 O replaced by 2 N) on each face", "2 × (O added as a peroxide) on each face"], "about": "Single points, in VASP unless another code is named, on r²SCAN+rVV10 structures that the learned potential PET-MAD searched, at 0 K with static nuclei. One-shot HSE06 is HSE06's energy and levels on r²SCAN+rVV10's orbitals, without self-consistency. The crystals' ionisation energies in HSE06, one-shot or self-consistent, against 9 from photoemission on oxides and GaN: 7% off on average (our mark is 10%), and 3 are too large in size; the changes between them are 71% off (mark 50%), and 24 of 27 go the right way. This missed our marks. A search with twice the effort, from another seed, found a lower form, by over 0.02 J/m², in 3 of 34 films with an ending or moved ions that keep their phase. The largest gain was 0.09 J/m², or 8% of their mean surface energy. The records give the forms so found, but a film with no such start may have missed as much. One-shot gaps are wider than self-consistent ones by 10% in TiO2, 32% in CeO2, and within 5% of them in our other compounds that had both."}], "members": [{"member": "1 × (H2O taken up) on each face", "note": "A film that we count as having left this phase is 0.02 J/m² lower in r²SCAN+rVV10.", "r²SCAN+rVV10": 5.07, "one-shot HSE06": 5.79, "HSE06": 5.69}, {"member": "3 × (H2O taken up) on each face", "note": "It has left its phase, as it was cut. DFT relaxed no start in that phase."}, {"member": "5 × (H2O taken up) on each face", "note": "It has left its phase, as it was cut. DFT relaxed no start in that phase."}, {"member": "7 × (H2O taken up) on each face", "note": "It has left its phase, as it was cut. DFT relaxed no start in that phase."}, {"member": "3 × (HF taken up) on each face", "note": "It has left its phase, as it was cut. DFT relaxed no start in that phase."}, {"member": "5 × (HF taken up) on each face", "note": "It has left its phase, as it was cut. DFT relaxed no start in that phase."}, {"member": "3 × (HCl taken up) on each face", "note": "It has left its phase, as it was cut. DFT relaxed no start in that phase."}, {"member": "1 × (NH3 taken up) on each face", "r²SCAN+rVV10": 4.57, "one-shot HSE06": 5.29, "HSE06": 5.19}, {"member": "3 × (NH3 taken up) on each face", "note": "The first empty level of the film lies so near the vacuum's that it may be a state of the vacuum.", "r²SCAN+rVV10": 3.87, "one-shot HSE06": 4.59}, {"member": "1 × (O replaced by 2 F) on each face", "note": "A film that we count as having left this phase is 0.05 J/m² lower in r²SCAN+rVV10.", "r²SCAN+rVV10": 5.72, "one-shot HSE06": 6.43, "HSE06": 6.35}, {"member": "3 × (O replaced by 2 F) on each face", "note": "It has left its phase, as it was cut. DFT relaxed no start in that phase."}, {"member": "1 × (O replaced by 2 Cl) on each face", "note": "It has left its phase, as it was cut."}, {"member": "3 × (O replaced by NH) on each face", "r²SCAN+rVV10": 5.47, "one-shot HSE06": 6.18, "HSE06": 6.11}, {"member": "1 × (3 O replaced by 2 N) on each face", "r²SCAN+rVV10": 5.38, "one-shot HSE06": 6.1, "HSE06": 5.94}, {"member": "2 × (O added as a peroxide) on each face", "r²SCAN+rVV10": 5.51, "one-shot HSE06": 6.23, "HSE06": 6.13}], "agreement": {"margin": 0.05, "all methods": {"on_each_member's_sign": {"agree": 7, "disagree": 0}, "on_each_pair's_order": {"agree": 20, "disagree": 0, "too_close_to_tell": 1}}, "one-shot HSE06 against r²SCAN+rVV10": {"on_each_member's_sign": {"agree": 7, "disagree": 0}, "on_each_pair's_order": {"agree": 20, "disagree": 0, "too_close_to_tell": 1}, "mean_difference": 0.717, "mean_absolute_difference_as_percent_of_the_mean_size": 14.1, "mean_absolute_difference_in_changes_between_members_as_percent_of_their_mean_size": 0.6}, "HSE06 against r²SCAN+rVV10": {"on_each_member's_sign": {"agree": 6, "disagree": 0}, "on_each_pair's_order": {"agree": 14, "disagree": 0, "too_close_to_tell": 1}, "mean_difference": 0.615, "mean_absolute_difference_as_percent_of_the_mean_size": 11.6, "mean_absolute_difference_in_changes_between_members_as_percent_of_their_mean_size": 6.0}}}, {"quantity": "the energy of the change from the bare film, against free H2O at 0 K, in eV for each (H2O taken up)", "methods_and_checks": ["Single points, in VASP unless another code is named, on r²SCAN+rVV10 structures that the learned potential PET-MAD searched, at 0 K with static nuclei. One-shot HSE06 is HSE06's energy and levels on r²SCAN+rVV10's orbitals, without self-consistency. r²SCAN+rVV10's adsorption energies of water, with no vibrations, against 10 heats measured on oxides' powders: 39% off on average (our mark is 25%), and 10 are too large in size; the changes between them are 59% off (mark 50%), and 26 of 33 go the right way. This missed our marks. r²SCAN+rVV10's adsorption energies of water and ammonia, with no vibrations, against 6 from thermal desorption off single faces of TiO2 and MgO: 24% off on average (our mark is 25%), and 5 are too large in size; the changes between them are 40% off (mark 50%), and 6 of 6 go the right way. This met our marks. r²SCAN+rVV10's surface energies with water, against 7 measured on powders: 62% off on average (our mark is 25%), and 0 are too large in size; the changes between them are 92% off (mark 50%), and 13 of 17 go the right way. This missed our marks. A search with twice the effort, from another seed, found a lower form, by over 0.02 J/m², in 3 of 34 films with an ending or moved ions that keep their phase. The largest gain was 0.09 J/m², or 8% of their mean surface energy. The records give the forms so found, but a film with no such start may have missed as much."], "members": [{"member": "1 × (H2O taken up) on each face", "note": "A film that we count as having left this phase is 0.02 J/m² lower in r²SCAN+rVV10.", "r²SCAN+rVV10": -0.982, "r²SCAN": -0.878, "PBEsol": -0.863, "LDA": -1.193, "one-shot HSE06": -0.83, "HSE06": -0.833}, {"member": "3 × (H2O taken up) on each face", "note": "It has left its phase, as it was cut. DFT relaxed no start in that phase.", "r²SCAN+rVV10": -1.57, "r²SCAN": -1.437, "PBEsol": -1.342, "LDA": -1.729, "one-shot HSE06": -1.286}, {"member": "5 × (H2O taken up) on each face", "note": "It has left its phase, as it was cut. DFT relaxed no start in that phase.", "r²SCAN+rVV10": -1.359, "r²SCAN": -1.229, "PBEsol": -1.192, "LDA": -1.58, "one-shot HSE06": -1.094}, {"member": "7 × (H2O taken up) on each face", "note": "It has left its phase, as it was cut. DFT relaxed no start in that phase.", "r²SCAN+rVV10": -1.211, "r²SCAN": -1.11, "PBEsol": -1.041, "LDA": -1.386, "one-shot HSE06": -0.988}], "agreement": {"margin": 0.03, "all methods": {"on_each_member's_sign": {"agree": 4, "disagree": 0}, "on_each_pair's_order": {"agree": 6, "disagree": 0}}, "r²SCAN against r²SCAN+rVV10": {"on_each_member's_sign": {"agree": 4, "disagree": 0}, "on_each_pair's_order": {"agree": 6, "disagree": 0}, "mean_difference": 0.117, "mean_absolute_difference_as_percent_of_the_mean_size": 9.1, "mean_absolute_difference_in_changes_between_members_as_percent_of_their_mean_size": 6.4}, "PBEsol against r²SCAN+rVV10": {"on_each_member's_sign": {"agree": 4, "disagree": 0}, "on_each_pair's_order": {"agree": 6, "disagree": 0}, "mean_difference": 0.171, "mean_absolute_difference_as_percent_of_the_mean_size": 13.4, "mean_absolute_difference_in_changes_between_members_as_percent_of_their_mean_size": 17.3}, "LDA against r²SCAN+rVV10": {"on_each_member's_sign": {"agree": 4, "disagree": 0}, "on_each_pair's_order": {"agree": 6, "disagree": 0}, "mean_difference": -0.192, "mean_absolute_difference_as_percent_of_the_mean_size": 15.0, "mean_absolute_difference_in_changes_between_members_as_percent_of_their_mean_size": 11.6}, "one-shot HSE06 against r²SCAN+rVV10": {"on_each_member's_sign": {"agree": 4, "disagree": 0}, "on_each_pair's_order": {"agree": 6, "disagree": 0}, "mean_difference": 0.231, "mean_absolute_difference_as_percent_of_the_mean_size": 18.0, "mean_absolute_difference_in_changes_between_members_as_percent_of_their_mean_size": 22.9}}}, {"quantity": "the mean surface stress, in N/m", "methods_and_checks": ["Single points, in VASP unless another code is named, on r²SCAN+rVV10 structures that the learned potential PET-MAD searched, at 0 K with static nuclei. One-shot HSE06 is HSE06's energy and levels on r²SCAN+rVV10's orbitals, without self-consistency. It hasn't been checked against measurements. A search with twice the effort, from another seed, found a lower form, by over 0.02 J/m², in 3 of 34 films with an ending or moved ions that keep their phase. The largest gain was 0.09 J/m², or 8% of their mean surface energy. The records give the forms so found, but a film with no such start may have missed as much."], "members": [{"member": "1 × (H2O taken up) on each face", "note": "A film that we count as having left this phase is 0.02 J/m² lower in r²SCAN+rVV10.", "r²SCAN+rVV10": 0.59}, {"member": "3 × (H2O taken up) on each face", "note": "It has left its phase, as it was cut. DFT relaxed no start in that phase."}, {"member": "5 × (H2O taken up) on each face", "note": "It has left its phase, as it was cut. DFT relaxed no start in that phase."}, {"member": "7 × (H2O taken up) on each face", "note": "It has left its phase, as it was cut. DFT relaxed no start in that phase."}, {"member": "3 × (HF taken up) on each face", "note": "It has left its phase, as it was cut. DFT relaxed no start in that phase."}, {"member": "5 × (HF taken up) on each face", "note": "It has left its phase, as it was cut. DFT relaxed no start in that phase."}, {"member": "3 × (HCl taken up) on each face", "note": "It has left its phase, as it was cut. DFT relaxed no start in that phase."}, {"member": "1 × (NH3 taken up) on each face", "r²SCAN+rVV10": 2.84}, {"member": "3 × (NH3 taken up) on each face", "note": "The first empty level of the film lies so near the vacuum's that it may be a state of the vacuum.", "r²SCAN+rVV10": 1.71}, {"member": "1 × (O replaced by 2 F) on each face", "note": "A film that we count as having left this phase is 0.05 J/m² lower in r²SCAN+rVV10.", "r²SCAN+rVV10": 0.75}, {"member": "3 × (O replaced by 2 F) on each face", "note": "It has left its phase, as it was cut. DFT relaxed no start in that phase."}, {"member": "1 × (O replaced by 2 Cl) on each face", "note": "It has left its phase, as it was cut."}, {"member": "3 × (O replaced by NH) on each face", "r²SCAN+rVV10": 1.41}, {"member": "1 × (3 O replaced by 2 N) on each face", "r²SCAN+rVV10": 2.01}, {"member": "2 × (O added as a peroxide) on each face", "r²SCAN+rVV10": 1.15}]}, {"quantity": "the film's energy over the compound's usual crystal, against free HF at 0 K, in meV per cation", "methods_and_checks": ["Single points, in VASP unless another code is named, on r²SCAN+rVV10 structures that the learned potential PET-MAD searched, at 0 K with static nuclei. One-shot HSE06 is HSE06's energy and levels on r²SCAN+rVV10's orbitals, without self-consistency. It hasn't been checked against measurements. A search with twice the effort, from another seed, found a lower form, by over 0.02 J/m², in 3 of 34 films with an ending or moved ions that keep their phase. The largest gain was 0.09 J/m², or 8% of their mean surface energy. The records give the forms so found, but a film with no such start may have missed as much."], "members": [{"member": "3 × (HF taken up) on each face", "note": "It has left its phase, as it was cut. DFT relaxed no start in that phase.", "r²SCAN+rVV10": -513.8, "r²SCAN": -577.1, "PBEsol": -512.7, "LDA": -554.4, "one-shot HSE06": -596.7}, {"member": "5 × (HF taken up) on each face", "note": "It has left its phase, as it was cut. DFT relaxed no start in that phase.", "r²SCAN+rVV10": -1039.3, "r²SCAN": -1081.6, "PBEsol": -975.3, "LDA": -1091.0, "one-shot HSE06": -1059.1}], "agreement": {"margin": 3.0, "all methods": {"on_each_member's_sign": {"agree": 2, "disagree": 0}, "on_each_pair's_order": {"agree": 1, "disagree": 0}}, "r²SCAN against r²SCAN+rVV10": {"on_each_member's_sign": {"agree": 2, "disagree": 0}, "on_each_pair's_order": {"agree": 1, "disagree": 0}, "mean_difference": -52.8, "mean_absolute_difference_as_percent_of_the_mean_size": 6.8, "mean_absolute_difference_in_changes_between_members_as_percent_of_their_mean_size": 4.0}, "PBEsol against r²SCAN+rVV10": {"on_each_member's_sign": {"agree": 2, "disagree": 0}, "on_each_pair's_order": {"agree": 1, "disagree": 0}, "mean_difference": 32.5, "mean_absolute_difference_as_percent_of_the_mean_size": 4.2, "mean_absolute_difference_in_changes_between_members_as_percent_of_their_mean_size": 12.0}, "LDA against r²SCAN+rVV10": {"on_each_member's_sign": {"agree": 2, "disagree": 0}, "on_each_pair's_order": {"agree": 1, "disagree": 0}, "mean_difference": -46.2, "mean_absolute_difference_as_percent_of_the_mean_size": 5.9, "mean_absolute_difference_in_changes_between_members_as_percent_of_their_mean_size": 2.1}, "one-shot HSE06 against r²SCAN+rVV10": {"on_each_member's_sign": {"agree": 2, "disagree": 0}, "on_each_pair's_order": {"agree": 1, "disagree": 0}, "mean_difference": -51.4, "mean_absolute_difference_as_percent_of_the_mean_size": 6.6, "mean_absolute_difference_in_changes_between_members_as_percent_of_their_mean_size": 12.0}}}, {"quantity": "the energy of the change from the bare film, against free HF at 0 K, in eV for each (HF taken up)", "methods_and_checks": ["Single points, in VASP unless another code is named, on r²SCAN+rVV10 structures that the learned potential PET-MAD searched, at 0 K with static nuclei. One-shot HSE06 is HSE06's energy and levels on r²SCAN+rVV10's orbitals, without self-consistency. It hasn't been checked against measurements. A search with twice the effort, from another seed, found a lower form, by over 0.02 J/m², in 3 of 34 films with an ending or moved ions that keep their phase. The largest gain was 0.09 J/m², or 8% of their mean surface energy. The records give the forms so found, but a film with no such start may have missed as much."], "members": [{"member": "3 × (HF taken up) on each face", "note": "It has left its phase, as it was cut. DFT relaxed no start in that phase.", "r²SCAN+rVV10": -2.452, "r²SCAN": -2.419, "PBEsol": -2.25, "LDA": -2.553, "one-shot HSE06": -2.394}, {"member": "5 × (HF taken up) on each face", "note": "It has left its phase, as it was cut. DFT relaxed no start in that phase.", "r²SCAN+rVV10": -2.312, "r²SCAN": -2.258, "PBEsol": -2.09, "LDA": -2.39, "one-shot HSE06": -2.176}], "agreement": {"margin": 0.03, "all methods": {"on_each_member's_sign": {"agree": 2, "disagree": 0}, "on_each_pair's_order": {"agree": 1, "disagree": 0}}, "r²SCAN against r²SCAN+rVV10": {"on_each_member's_sign": {"agree": 2, "disagree": 0}, "on_each_pair's_order": {"agree": 1, "disagree": 0}, "mean_difference": 0.0435, "mean_absolute_difference_as_percent_of_the_mean_size": 1.8, "mean_absolute_difference_in_changes_between_members_as_percent_of_their_mean_size": 15.0}, "PBEsol against r²SCAN+rVV10": {"on_each_member's_sign": {"agree": 2, "disagree": 0}, "on_each_pair's_order": {"agree": 1, "disagree": 0}, "mean_difference": 0.212, "mean_absolute_difference_as_percent_of_the_mean_size": 8.9, "mean_absolute_difference_in_changes_between_members_as_percent_of_their_mean_size": 14.3}, "LDA against r²SCAN+rVV10": {"on_each_member's_sign": {"agree": 2, "disagree": 0}, "on_each_pair's_order": {"agree": 1, "disagree": 0}, "mean_difference": -0.0895, "mean_absolute_difference_as_percent_of_the_mean_size": 3.8, "mean_absolute_difference_in_changes_between_members_as_percent_of_their_mean_size": 16.4}, "one-shot HSE06 against r²SCAN+rVV10": {"on_each_member's_sign": {"agree": 2, "disagree": 0}, "on_each_pair's_order": {"agree": 1, "disagree": 0}, "mean_difference": 0.097, "mean_absolute_difference_as_percent_of_the_mean_size": 4.1, "mean_absolute_difference_in_changes_between_members_as_percent_of_their_mean_size": 55.7}}}, {"quantity": "the mean surface energy of its two faces, against free NH3 at 0 K, in J/m²", "methods_and_checks": ["Single points, in VASP unless another code is named, on r²SCAN+rVV10 structures that the learned potential PET-MAD searched, at 0 K with static nuclei. One-shot HSE06 is HSE06's energy and levels on r²SCAN+rVV10's orbitals, without self-consistency. r²SCAN+rVV10's adsorption energies of water, with no vibrations, against 10 heats measured on oxides' powders: 39% off on average (our mark is 25%), and 10 are too large in size; the changes between them are 59% off (mark 50%), and 26 of 33 go the right way. This missed our marks. r²SCAN+rVV10's adsorption energies of water and ammonia, with no vibrations, against 6 from thermal desorption off single faces of TiO2 and MgO: 24% off on average (our mark is 25%), and 5 are too large in size; the changes between them are 40% off (mark 50%), and 6 of 6 go the right way. This met our marks. r²SCAN+rVV10's surface energies with water, against 7 measured on powders: 62% off on average (our mark is 25%), and 0 are too large in size; the changes between them are 92% off (mark 50%), and 13 of 17 go the right way. This missed our marks. A search with twice the effort, from another seed, found a lower form, by over 0.02 J/m², in 3 of 34 films with an ending or moved ions that keep their phase. The largest gain was 0.09 J/m², or 8% of their mean surface energy. The records give the forms so found, but a film with no such start may have missed as much."], "members": [{"member": "1 × (NH3 taken up) on each face", "r²SCAN+rVV10": 0.781, "r²SCAN": 0.631, "PBEsol": 0.633, "LDA": 0.744, "one-shot HSE06": 0.587, "HSE06": 0.588}, {"member": "3 × (NH3 taken up) on each face", "note": "The first empty level of the film lies so near the vacuum's that it may be a state of the vacuum.", "r²SCAN+rVV10": 0.405, "r²SCAN": 0.34, "PBEsol": 0.309, "LDA": 0.233, "one-shot HSE06": 0.367}], "agreement": {"margin": 0.02, "all methods": {"on_each_member's_sign": {"agree": 2, "disagree": 0}, "on_each_pair's_order": {"agree": 1, "disagree": 0}}, "r²SCAN against r²SCAN+rVV10": {"on_each_member's_sign": {"agree": 2, "disagree": 0}, "on_each_pair's_order": {"agree": 1, "disagree": 0}, "mean_difference": -0.108, "mean_absolute_difference_as_percent_of_the_mean_size": 18.1, "mean_absolute_difference_in_changes_between_members_as_percent_of_their_mean_size": 22.6}, "PBEsol against r²SCAN+rVV10": {"on_each_member's_sign": {"agree": 2, "disagree": 0}, "on_each_pair's_order": {"agree": 1, "disagree": 0}, "mean_difference": -0.122, "mean_absolute_difference_as_percent_of_the_mean_size": 20.6, "mean_absolute_difference_in_changes_between_members_as_percent_of_their_mean_size": 13.8}, "LDA against r²SCAN+rVV10": {"on_each_member's_sign": {"agree": 2, "disagree": 0}, "on_each_pair's_order": {"agree": 1, "disagree": 0}, "mean_difference": -0.105, "mean_absolute_difference_as_percent_of_the_mean_size": 17.6, "mean_absolute_difference_in_changes_between_members_as_percent_of_their_mean_size": 35.9}, "one-shot HSE06 against r²SCAN+rVV10": {"on_each_member's_sign": {"agree": 2, "disagree": 0}, "on_each_pair's_order": {"agree": 1, "disagree": 0}, "mean_difference": -0.116, "mean_absolute_difference_as_percent_of_the_mean_size": 19.6, "mean_absolute_difference_in_changes_between_members_as_percent_of_their_mean_size": 41.5}}}, {"quantity": "the film's energy over the compound's usual crystal, against free NH3 at 0 K, in meV per cation", "methods_and_checks": ["Single points, in VASP unless another code is named, on r²SCAN+rVV10 structures that the learned potential PET-MAD searched, at 0 K with static nuclei. One-shot HSE06 is HSE06's energy and levels on r²SCAN+rVV10's orbitals, without self-consistency. r²SCAN+rVV10's adsorption energies of water, with no vibrations, against 10 heats measured on oxides' powders: 39% off on average (our mark is 25%), and 10 are too large in size; the changes between them are 59% off (mark 50%), and 26 of 33 go the right way. This missed our marks. r²SCAN+rVV10's adsorption energies of water and ammonia, with no vibrations, against 6 from thermal desorption off single faces of TiO2 and MgO: 24% off on average (our mark is 25%), and 5 are too large in size; the changes between them are 40% off (mark 50%), and 6 of 6 go the right way. This met our marks. r²SCAN+rVV10's surface energies with water, against 7 measured on powders: 62% off on average (our mark is 25%), and 0 are too large in size; the changes between them are 92% off (mark 50%), and 13 of 17 go the right way. This missed our marks. A search with twice the effort, from another seed, found a lower form, by over 0.02 J/m², in 3 of 34 films with an ending or moved ions that keep their phase. The largest gain was 0.09 J/m², or 8% of their mean surface energy. The records give the forms so found, but a film with no such start may have missed as much."], "members": [{"member": "1 × (NH3 taken up) on each face", "r²SCAN+rVV10": 325.6, "r²SCAN": 263.3, "PBEsol": 263.8, "LDA": 310.0, "one-shot HSE06": 244.8, "HSE06": 245.1}, {"member": "3 × (NH3 taken up) on each face", "note": "The first empty level of the film lies so near the vacuum's that it may be a state of the vacuum.", "r²SCAN+rVV10": 168.7, "r²SCAN": 141.9, "PBEsol": 128.9, "LDA": 97.1, "one-shot HSE06": 152.9}], "agreement": {"margin": 3.0, "all methods": {"on_each_member's_sign": {"agree": 2, "disagree": 0}, "on_each_pair's_order": {"agree": 1, "disagree": 0}}, "r²SCAN against r²SCAN+rVV10": {"on_each_member's_sign": {"agree": 2, "disagree": 0}, "on_each_pair's_order": {"agree": 1, "disagree": 0}, "mean_difference": -44.5, "mean_absolute_difference_as_percent_of_the_mean_size": 18.0, "mean_absolute_difference_in_changes_between_members_as_percent_of_their_mean_size": 22.6}, "PBEsol against r²SCAN+rVV10": {"on_each_member's_sign": {"agree": 2, "disagree": 0}, "on_each_pair's_order": {"agree": 1, "disagree": 0}, "mean_difference": -50.8, "mean_absolute_difference_as_percent_of_the_mean_size": 20.6, "mean_absolute_difference_in_changes_between_members_as_percent_of_their_mean_size": 14.0}, "LDA against r²SCAN+rVV10": {"on_each_member's_sign": {"agree": 2, "disagree": 0}, "on_each_pair's_order": {"agree": 1, "disagree": 0}, "mean_difference": -43.6, "mean_absolute_difference_as_percent_of_the_mean_size": 17.6, "mean_absolute_difference_in_changes_between_members_as_percent_of_their_mean_size": 35.7}, "one-shot HSE06 against r²SCAN+rVV10": {"on_each_member's_sign": {"agree": 2, "disagree": 0}, "on_each_pair's_order": {"agree": 1, "disagree": 0}, "mean_difference": -48.3, "mean_absolute_difference_as_percent_of_the_mean_size": 19.5, "mean_absolute_difference_in_changes_between_members_as_percent_of_their_mean_size": 41.4}}}, {"quantity": "the energy of the change from the bare film, against free NH3 at 0 K, in eV for each (NH3 taken up)", "methods_and_checks": ["Single points, in VASP unless another code is named, on r²SCAN+rVV10 structures that the learned potential PET-MAD searched, at 0 K with static nuclei. One-shot HSE06 is HSE06's energy and levels on r²SCAN+rVV10's orbitals, without self-consistency. r²SCAN+rVV10's adsorption energies of water, with no vibrations, against 10 heats measured on oxides' powders: 39% off on average (our mark is 25%), and 10 are too large in size; the changes between them are 59% off (mark 50%), and 26 of 33 go the right way. This missed our marks. r²SCAN+rVV10's adsorption energies of water and ammonia, with no vibrations, against 6 from thermal desorption off single faces of TiO2 and MgO: 24% off on average (our mark is 25%), and 5 are too large in size; the changes between them are 40% off (mark 50%), and 6 of 6 go the right way. This met our marks. r²SCAN+rVV10's surface energies with water, against 7 measured on powders: 62% off on average (our mark is 25%), and 0 are too large in size; the changes between them are 92% off (mark 50%), and 13 of 17 go the right way. This missed our marks. A search with twice the effort, from another seed, found a lower form, by over 0.02 J/m², in 3 of 34 films with an ending or moved ions that keep their phase. The largest gain was 0.09 J/m², or 8% of their mean surface energy. The records give the forms so found, but a film with no such start may have missed as much."], "members": [{"member": "1 × (NH3 taken up) on each face", "r²SCAN+rVV10": -0.641, "r²SCAN": -0.533, "PBEsol": -0.538, "LDA": -0.743, "one-shot HSE06": -0.45, "HSE06": -0.456}, {"member": "3 × (NH3 taken up) on each face", "note": "The first empty level of the film lies so near the vacuum's that it may be a state of the vacuum.", "r²SCAN+rVV10": -0.632, "r²SCAN": -0.501, "PBEsol": -0.539, "LDA": -0.815, "one-shot HSE06": -0.395}], "agreement": {"margin": 0.03, "all methods": {"on_each_member's_sign": {"agree": 2, "disagree": 0}, "on_each_pair's_order": {"agree": 0, "disagree": 1}}, "r²SCAN against r²SCAN+rVV10": {"on_each_member's_sign": {"agree": 2, "disagree": 0}, "on_each_pair's_order": {"agree": 0, "disagree": 0, "too_close_to_tell": 1}, "mean_difference": 0.119, "mean_absolute_difference_as_percent_of_the_mean_size": 18.8, "mean_absolute_difference_in_changes_between_members_as_percent_of_their_mean_size": null}, "PBEsol against r²SCAN+rVV10": {"on_each_member's_sign": {"agree": 2, "disagree": 0}, "on_each_pair's_order": {"agree": 0, "disagree": 0, "too_close_to_tell": 1}, "mean_difference": 0.098, "mean_absolute_difference_as_percent_of_the_mean_size": 15.4, "mean_absolute_difference_in_changes_between_members_as_percent_of_their_mean_size": null}, "LDA against r²SCAN+rVV10": {"on_each_member's_sign": {"agree": 2, "disagree": 0}, "on_each_pair's_order": {"agree": 0, "disagree": 0, "too_close_to_tell": 1}, "mean_difference": -0.142, "mean_absolute_difference_as_percent_of_the_mean_size": 22.4, "mean_absolute_difference_in_changes_between_members_as_percent_of_their_mean_size": null}, "one-shot HSE06 against r²SCAN+rVV10": {"on_each_member's_sign": {"agree": 2, "disagree": 0}, "on_each_pair's_order": {"agree": 0, "disagree": 0, "too_close_to_tell": 1}, "mean_difference": 0.214, "mean_absolute_difference_as_percent_of_the_mean_size": 33.6, "mean_absolute_difference_in_changes_between_members_as_percent_of_their_mean_size": null}}}, {"quantity": "the film's energy over the compound's usual crystal, against free HF and H2O at 0 K, in meV per cation", "methods_and_checks": ["Single points, in VASP unless another code is named, on r²SCAN+rVV10 structures that the learned potential PET-MAD searched, at 0 K with static nuclei. One-shot HSE06 is HSE06's energy and levels on r²SCAN+rVV10's orbitals, without self-consistency. It hasn't been checked against measurements. A search with twice the effort, from another seed, found a lower form, by over 0.02 J/m², in 3 of 34 films with an ending or moved ions that keep their phase. The largest gain was 0.09 J/m², or 8% of their mean surface energy. The records give the forms so found, but a film with no such start may have missed as much."], "members": [{"member": "1 × (O replaced by 2 F) on each face", "note": "A film that we count as having left this phase is 0.05 J/m² lower in r²SCAN+rVV10.", "r²SCAN+rVV10": 104.4, "r²SCAN": 36.4, "PBEsol": 58.3, "LDA": 87.1, "one-shot HSE06": 24.1, "HSE06": 24.5}, {"member": "3 × (O replaced by 2 F) on each face", "note": "It has left its phase, as it was cut. DFT relaxed no start in that phase.", "r²SCAN+rVV10": -740.1, "r²SCAN": -798.7, "PBEsol": -692.0, "LDA": -732.8, "one-shot HSE06": -783.7}], "agreement": {"margin": 3.0, "all methods": {"on_each_member's_sign": {"agree": 2, "disagree": 0}, "on_each_pair's_order": {"agree": 1, "disagree": 0}}, "r²SCAN against r²SCAN+rVV10": {"on_each_member's_sign": {"agree": 2, "disagree": 0}, "on_each_pair's_order": {"agree": 1, "disagree": 0}, "mean_difference": -63.3, "mean_absolute_difference_as_percent_of_the_mean_size": 15.0, "mean_absolute_difference_in_changes_between_members_as_percent_of_their_mean_size": 1.1}, "PBEsol against r²SCAN+rVV10": {"on_each_member's_sign": {"agree": 2, "disagree": 0}, "on_each_pair's_order": {"agree": 1, "disagree": 0}, "mean_difference": 1.0, "mean_absolute_difference_as_percent_of_the_mean_size": 11.2, "mean_absolute_difference_in_changes_between_members_as_percent_of_their_mean_size": 11.2}, "LDA against r²SCAN+rVV10": {"on_each_member's_sign": {"agree": 2, "disagree": 0}, "on_each_pair's_order": {"agree": 1, "disagree": 0}, "mean_difference": -5.0, "mean_absolute_difference_as_percent_of_the_mean_size": 2.9, "mean_absolute_difference_in_changes_between_members_as_percent_of_their_mean_size": 2.9}, "one-shot HSE06 against r²SCAN+rVV10": {"on_each_member's_sign": {"agree": 2, "disagree": 0}, "on_each_pair's_order": {"agree": 1, "disagree": 0}, "mean_difference": -62.0, "mean_absolute_difference_as_percent_of_the_mean_size": 14.7, "mean_absolute_difference_in_changes_between_members_as_percent_of_their_mean_size": 4.3}}}, {"quantity": "the energy of the change from the bare film, against free HF and H2O at 0 K, in eV for each (O replaced by 2 F)", "methods_and_checks": ["Single points, in VASP unless another code is named, on r²SCAN+rVV10 structures that the learned potential PET-MAD searched, at 0 K with static nuclei. One-shot HSE06 is HSE06's energy and levels on r²SCAN+rVV10's orbitals, without self-consistency. It hasn't been checked against measurements. A search with twice the effort, from another seed, found a lower form, by over 0.02 J/m², in 3 of 34 films with an ending or moved ions that keep their phase. The largest gain was 0.09 J/m², or 8% of their mean surface energy. The records give the forms so found, but a film with no such start may have missed as much."], "members": [{"member": "1 × (O replaced by 2 F) on each face", "note": "A film that we count as having left this phase is 0.05 J/m² lower in r²SCAN+rVV10.", "r²SCAN+rVV10": -2.411, "r²SCAN": -2.348, "PBEsol": -2.182, "LDA": -2.527, "one-shot HSE06": -2.216, "HSE06": -2.221}, {"member": "3 × (O replaced by 2 F) on each face", "note": "It has left its phase, as it was cut. DFT relaxed no start in that phase.", "r²SCAN+rVV10": -3.055, "r²SCAN": -3.01, "PBEsol": -2.728, "LDA": -3.029, "one-shot HSE06": -2.893}], "agreement": {"margin": 0.03, "all methods": {"on_each_member's_sign": {"agree": 2, "disagree": 0}, "on_each_pair's_order": {"agree": 1, "disagree": 0}}, "r²SCAN against r²SCAN+rVV10": {"on_each_member's_sign": {"agree": 2, "disagree": 0}, "on_each_pair's_order": {"agree": 1, "disagree": 0}, "mean_difference": 0.054, "mean_absolute_difference_as_percent_of_the_mean_size": 2.0, "mean_absolute_difference_in_changes_between_members_as_percent_of_their_mean_size": 2.8}, "PBEsol against r²SCAN+rVV10": {"on_each_member's_sign": {"agree": 2, "disagree": 0}, "on_each_pair's_order": {"agree": 1, "disagree": 0}, "mean_difference": 0.278, "mean_absolute_difference_as_percent_of_the_mean_size": 10.2, "mean_absolute_difference_in_changes_between_members_as_percent_of_their_mean_size": 15.2}, "LDA against r²SCAN+rVV10": {"on_each_member's_sign": {"agree": 2, "disagree": 0}, "on_each_pair's_order": {"agree": 1, "disagree": 0}, "mean_difference": -0.045, "mean_absolute_difference_as_percent_of_the_mean_size": 2.6, "mean_absolute_difference_in_changes_between_members_as_percent_of_their_mean_size": 22.0}, "one-shot HSE06 against r²SCAN+rVV10": {"on_each_member's_sign": {"agree": 2, "disagree": 0}, "on_each_pair's_order": {"agree": 1, "disagree": 0}, "mean_difference": 0.179, "mean_absolute_difference_as_percent_of_the_mean_size": 6.5, "mean_absolute_difference_in_changes_between_members_as_percent_of_their_mean_size": 5.1}}}, {"quantity": "the mean surface energy of its two faces, against free NH3 and H2O at 0 K, in J/m²", "methods_and_checks": ["Single points, in VASP unless another code is named, on r²SCAN+rVV10 structures that the learned potential PET-MAD searched, at 0 K with static nuclei. One-shot HSE06 is HSE06's energy and levels on r²SCAN+rVV10's orbitals, without self-consistency. It hasn't been checked against measurements. A search with twice the effort, from another seed, found a lower form, by over 0.02 J/m², in 3 of 34 films with an ending or moved ions that keep their phase. The largest gain was 0.09 J/m², or 8% of their mean surface energy. The records give the forms so found, but a film with no such start may have missed as much."], "members": [{"member": "3 × (O replaced by NH) on each face", "r²SCAN+rVV10": 2.516, "r²SCAN": 2.354, "PBEsol": 2.273, "LDA": 2.459, "one-shot HSE06": 2.203, "HSE06": 2.208}, {"member": "1 × (3 O replaced by 2 N) on each face", "r²SCAN+rVV10": 3.205, "r²SCAN": 2.997, "PBEsol": 2.812, "LDA": 3.111, "one-shot HSE06": 2.805, "HSE06": 2.808}], "agreement": {"margin": 0.02, "all methods": {"on_each_member's_sign": {"agree": 2, "disagree": 0}, "on_each_pair's_order": {"agree": 1, "disagree": 0}}, "r²SCAN against r²SCAN+rVV10": {"on_each_member's_sign": {"agree": 2, "disagree": 0}, "on_each_pair's_order": {"agree": 1, "disagree": 0}, "mean_difference": -0.185, "mean_absolute_difference_as_percent_of_the_mean_size": 6.5, "mean_absolute_difference_in_changes_between_members_as_percent_of_their_mean_size": 6.7}, "PBEsol against r²SCAN+rVV10": {"on_each_member's_sign": {"agree": 2, "disagree": 0}, "on_each_pair's_order": {"agree": 1, "disagree": 0}, "mean_difference": -0.318, "mean_absolute_difference_as_percent_of_the_mean_size": 11.1, "mean_absolute_difference_in_changes_between_members_as_percent_of_their_mean_size": 21.8}, "LDA against r²SCAN+rVV10": {"on_each_member's_sign": {"agree": 2, "disagree": 0}, "on_each_pair's_order": {"agree": 1, "disagree": 0}, "mean_difference": -0.0755, "mean_absolute_difference_as_percent_of_the_mean_size": 2.6, "mean_absolute_difference_in_changes_between_members_as_percent_of_their_mean_size": 5.4}, "one-shot HSE06 against r²SCAN+rVV10": {"on_each_member's_sign": {"agree": 2, "disagree": 0}, "on_each_pair's_order": {"agree": 1, "disagree": 0}, "mean_difference": -0.357, "mean_absolute_difference_as_percent_of_the_mean_size": 12.5, "mean_absolute_difference_in_changes_between_members_as_percent_of_their_mean_size": 12.6}, "HSE06 against r²SCAN+rVV10": {"on_each_member's_sign": {"agree": 2, "disagree": 0}, "on_each_pair's_order": {"agree": 1, "disagree": 0}, "mean_difference": -0.353, "mean_absolute_difference_as_percent_of_the_mean_size": 12.3, "mean_absolute_difference_in_changes_between_members_as_percent_of_their_mean_size": 12.9}}}, {"quantity": "the film's energy over the compound's usual crystal, against free NH3 and H2O at 0 K, in meV per cation", "methods_and_checks": ["Single points, in VASP unless another code is named, on r²SCAN+rVV10 structures that the learned potential PET-MAD searched, at 0 K with static nuclei. One-shot HSE06 is HSE06's energy and levels on r²SCAN+rVV10's orbitals, without self-consistency. It hasn't been checked against measurements. A search with twice the effort, from another seed, found a lower form, by over 0.02 J/m², in 3 of 34 films with an ending or moved ions that keep their phase. The largest gain was 0.09 J/m², or 8% of their mean surface energy. The records give the forms so found, but a film with no such start may have missed as much."], "members": [{"member": "3 × (O replaced by NH) on each face", "r²SCAN+rVV10": 1048.8, "r²SCAN": 981.5, "PBEsol": 947.6, "LDA": 1024.9, "one-shot HSE06": 918.5, "HSE06": 920.5}, {"member": "1 × (3 O replaced by 2 N) on each face", "r²SCAN+rVV10": 1335.9, "r²SCAN": 1249.3, "PBEsol": 1172.2, "LDA": 1296.8, "one-shot HSE06": 1169.4, "HSE06": 1170.5}], "agreement": {"margin": 3.0, "all methods": {"on_each_member's_sign": {"agree": 2, "disagree": 0}, "on_each_pair's_order": {"agree": 1, "disagree": 0}}, "r²SCAN against r²SCAN+rVV10": {"on_each_member's_sign": {"agree": 2, "disagree": 0}, "on_each_pair's_order": {"agree": 1, "disagree": 0}, "mean_difference": -77.0, "mean_absolute_difference_as_percent_of_the_mean_size": 6.5, "mean_absolute_difference_in_changes_between_members_as_percent_of_their_mean_size": 6.7}, "PBEsol against r²SCAN+rVV10": {"on_each_member's_sign": {"agree": 2, "disagree": 0}, "on_each_pair's_order": {"agree": 1, "disagree": 0}, "mean_difference": -132.0, "mean_absolute_difference_as_percent_of_the_mean_size": 11.1, "mean_absolute_difference_in_changes_between_members_as_percent_of_their_mean_size": 21.8}, "LDA against r²SCAN+rVV10": {"on_each_member's_sign": {"agree": 2, "disagree": 0}, "on_each_pair's_order": {"agree": 1, "disagree": 0}, "mean_difference": -31.5, "mean_absolute_difference_as_percent_of_the_mean_size": 2.6, "mean_absolute_difference_in_changes_between_members_as_percent_of_their_mean_size": 5.3}, "one-shot HSE06 against r²SCAN+rVV10": {"on_each_member's_sign": {"agree": 2, "disagree": 0}, "on_each_pair's_order": {"agree": 1, "disagree": 0}, "mean_difference": -148.0, "mean_absolute_difference_as_percent_of_the_mean_size": 12.4, "mean_absolute_difference_in_changes_between_members_as_percent_of_their_mean_size": 12.6}, "HSE06 against r²SCAN+rVV10": {"on_each_member's_sign": {"agree": 2, "disagree": 0}, "on_each_pair's_order": {"agree": 1, "disagree": 0}, "mean_difference": -147.0, "mean_absolute_difference_as_percent_of_the_mean_size": 12.3, "mean_absolute_difference_in_changes_between_members_as_percent_of_their_mean_size": 12.9}}}]}